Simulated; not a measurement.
{"formula": "Ca2Pt3AgZn4", "space_group": "P-4m2", "property": "Bader charges", "method": {"name": "r²SCAN, with Bader's analysis of the density", "program": "our DFT code", "known_error": "In our tests on over 100 crystals, our DFT code's and VASP's mean charges of an element differed by 0.01 e in the median, and by about 0.3 e at most, in perchlorates, where our DFT code's match a calculation with all the electrons."}, "notes": ["Sites are numbered by element in the order of the structure's list, and are given only where an element's atoms differ by 0.05 e or more.", "A Bader charge is not an oxidation state: in a salt it's usually smaller, and in an alloy it also counts how the atoms share the space.", "Our own script averages the atoms' charges, and gives any maximum of the density on a bond between two like atoms of a non-metal or metalloid to those atoms.", "Electrons between the atoms, as in an electride, count as an atom's unless the density has a maximum there.", "The values leave out spin–orbit coupling."], "structure": {"cell": {"a": 4.106, "c": 11.069}, "sites": [["Ca", "2g", 0, 0.5, 0.2586], ["Pt", "1a", 0, 0, 0], ["Pt", "2g", 0, 0.5, 0.638], ["Ag", "1b", 0.5, 0.5, 0], ["Zn", "1c", 0.5, 0.5, 0.5], ["Zn", "1d", 0, 0, 0.5], ["Zn", "2g", 0, 0.5, 0.8608]], "relaxed_in": "r²SCAN", "starting_structure": "a calculated one from the Alexandria database"}, "values": {"mean_charges_e": {"Ca": 1.46, "Pt": -1.27, "Ag": -0.2, "Zn": 0.28}, "charges_of_unlike_sites_e": {"Pt1": -1.0, "Pt2": -1.41, "Zn1": 0.37, "Zn2": 0.37, "Zn3": 0.18}, "mean_basin_volumes_Å3": {"Ca": 13.8, "Pt": 26.8, "Ag": 19.8, "Zn": 14.7}}, "ground_state": {"method": "r²SCAN", "program": "our DFT code", "energy_above_hull_meV_per_atom": 47, "magnetic_order": "none"}, "run_times": {"this_property": ["Our DFT code, r²SCAN single point with Bader charges (10 atoms, 432 k-points): 40 s on 4 vCPUs (AMD EPYC)."]}}